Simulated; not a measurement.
{"formula": "La3Rh7Sn2", "space_group": "R-3m", "property": "electric field gradients and quadrupole couplings", "method": {"name": "r²SCAN", "program": "dft", "known_error": "In our tests on 74 crystals, 83 quadrupole couplings of various elements lay typically 10% from the measured ones, and within 25% four times in five, though small ones can be far off."}, "notes": ["The gradients are for atoms at rest. Vzz is the tensor's principal value of largest size. A coupling is the size of eQVzz/h, for the isotope's tabulated quadrupole moment Q (Stone, IAEA, INDC(NDS)-0833, 2021). A site's number counts its element's sites in the structure's order.", "Spin–orbit coupling is left out, which can move the gradients at and beside Sn. In our tests it moved some heavy elements' by next to nothing, and Bi's in Bi₂Se₃ by over half."], "caution": "Some of these results are doubtful; see the notes after them.", "values": {"sites": {"La1": {"Vzz_1e21_V_per_m2": 12.1, "asymmetry": 0.0, "Vzz_axis": "along c (towards a neighbouring La)", "isotope": "139La", "quadrupole_coupling_size_MHz": 60.0, "highest_NQR_line_MHz": 12.9}, "La2": {"Vzz_1e21_V_per_m2": 2.21, "asymmetry": 0.0, "Vzz_axis": "along c (towards a neighbouring La)", "isotope": "139La", "quadrupole_coupling_size_MHz": 11.0, "highest_NQR_line_MHz": 2.36}, "Rh1": {"Vzz_1e21_V_per_m2": -3.92, "asymmetry": 0.0}, "Rh2": {"Vzz_1e21_V_per_m2": -6.33, "asymmetry": 0.26}, "Sn": {"Vzz_1e21_V_per_m2": -15.6, "asymmetry": 0.0}}}, "structure": {"cell": {"a": 5.661, "c": 25.157}, "sites": [["La", "3a", 0, 0, 0], ["La", "6c", 0, 0, 0.1396], ["Rh", "3b", 0, 0, 0.5], ["Rh", "18h", 0.1654, 0.8346, 0.4166], ["Sn", "6c", 0, 0, 0.3332]], "relaxed_in": "r²SCAN", "starting_structure": "a calculated one from the Alexandria database"}, "ground_state": {"method": "r²SCAN", "program": "dft", "energy_above_hull_meV_per_atom": 85, "magnetic_order": "none"}, "notes_on_the_results": {"notes": ["At Rh1, Rh2 and Sn, a coarser mesh of k-points may change the gradient by up to a quarter, or by 0.04 × 10²¹ V/m² where it is small."]}, "run_times": {"this_property": ["r²SCAN single point with electric field gradients (12 atoms, 864 k-points): 14 s on 16 vCPUs (AMD EPYC).", "r²SCAN single point with electric field gradients (12 atoms, 392 k-points): 24 s on 4 vCPUs (AMD EPYC).", "Together these used 5.3 vCPU-minutes."]}}